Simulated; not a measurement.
{"subject": "Segregation of Al to the coincidence interface of Ru(0001) with Ti-terminated TiN(111)", "series": ["Guests at the coincidence interface of Ru(0001) with Ti-terminated TiN(111), in which the guest changes", "Al at the interfaces of Ru (hcp), in which the other material or the faces that meet changes"], "method": "Plane-wave PAW r²SCAN, at a cutoff of 510 eV, with no spin–orbit coupling, zero-point energy or entropy. The periodic cell has 187 sites and one guest for every 1.01 nm² of the interface, 10.8 Å from its images. Its size is fixed, and its second interface, whose atoms are held, is 12.9 Å away across the Ru. The learned potential PET-MAD proposed forms at the interface from 27 starts. r²SCAN relaxed 7 of those forms, mostly the likeliest to be lowest. The perfect crystal, in a cell of 96 sites, was searched likewise. The starts had the guest both on sites and in holes, and an atom that it replaces goes to the perfect crystal. A guest beside a vacancy wasn't tried, and a large one may lie lower there. Nor was it tried on the sites of the TiN or inside that, where it may lie lower. Relaxations ran to 0.015 eV/Å, looser than the program's default, on 4 k-points with a Gaussian smearing of 0.25 eV. Each energy is a single point on 25 k-points, at a smearing of 0.15 eV, with a search for lower electronic states, extrapolated to no smearing. In those the program solves a few k-points and interpolates to the rest, which isn't its default, and the search's trials take a coarser mesh. The other cells' meshes are about as dense. The other methods are such single points on r²SCAN's lowest structures, scaled to their own volume of Ru: PBEsol (480 eV, lengths × 0.9954) and RPBE (480 eV, lengths × 1.0116). Neighbours are an element's atoms up to 1.25 times as far as its nearest. A segregation energy is a form's energy less that of the guest's lowest form in the perfect crystal, so a negative one means that the interface binds it. Whether the guest would dissolve or precipitate isn't tested.", "known_errors": "In our tests on 6 cases at interfaces, twice the area moved the lowest segregation energy by 0.04 eV on average (8% of the mean size, and at most 0.11 eV), and the change in the work of separation by 0.07 eV on average (8% of the mean size, and at most 0.18 eV). Harder searches on other potentials found a form over 0.05 eV lower, in the bulk or at the interface, in none of 20 random cases, and on the faces in 4 of 20. None of those tests had a compound wire or SiO2. ", "lab_check": "Too few measurements could be compared to pass or fail our segregation energies at interfaces. Against the only one, a loosely measured enthalpy at Al's interface with Al₂O₃, r²SCAN bound the guest too weakly, by 57% of the measured size.", "clean_interface": {"method": "r²SCAN", "surface_cells_of_wire_and_partner": [16, 13], "angle_between_their_shortest_lattice_vectors_deg": 13.9, "wire_strain_percent": 0, "partner_principal_strains_percent": [0.3, 0.3], "wire_thickness_A": 12.9, "partner_thickness_A": 9.5, "wire_atoms_in_a_full_layer": 16, "wire_atoms_added_at_the_interface": 0, "wires_outer_layers": [{"atoms": 16, "spacing_from_the_partners_first_layer_A": 2.24}], "pairs_across_the_interface": {"Ru-N": {"shortest_A": 3.45}, "Ru-Ti": {"shortest_A": 2.41, "within_3.67_A": {"pairs_per_nm2": 53.3, "mean_A": 2.99}}}, "work_of_separation_J_m2": 5.19, "work_of_parting_one_layer_within_the_wire_J_m2": 4.95, "found_by": "learned potentials' searches over translations and the number of the wire's atoms, with the lowest forms relaxed in r²SCAN. The orientation and termination were chosen, and the interface was kept sharp."}, "in_the_perfect_crystal": [{"form": "in place of Ru", "r²SCAN": {"site_without_the_guest": {"neighbours": "12 Ru at a mean 2.67 Å", "Voronoi_volume_A3": 13.5}, "guest_to_neighbours_A": {"Ru": [2.67, 2.67, 2.67, 2.67, 2.67, 2.67, 2.72, 2.72, 2.72, 2.72, 2.72, 2.72]}, "guest_Voronoi_volume_A3": 13.8, "largest_move_of_the_host_A": 0.03, "guest_Bader_charge_e": 2.05, "guest_Hirshfeld_moment_muB": 0.0}, "PBEsol": {"guest_Hirshfeld_moment_muB": 0.0}, "RPBE": {"guest_Hirshfeld_moment_muB": 0.0}}], "at_the_interface": [{"form": "in place of Ru, 1.1 Å from the plane", "such_places_per_nm2": 2.96, "r²SCAN": {"site_without_the_guest": {"neighbours": "9 Ru at a mean 2.70 Å, 3 Ti at a mean 2.80 Å and 3 N at a mean 3.81 Å", "Voronoi_volume_A3": 14.2}, "guest_to_neighbours_A": {"Ru": [2.61, 2.64, 2.66, 2.68, 2.72, 2.75, 2.76, 2.77, 2.84], "Ti": [2.79, 2.79, 3.04]}, "guest_Voronoi_volume_A3": 14.7, "largest_move_of_the_host_A": 0.07, "guest_Bader_charge_e": 1.38, "guest_Hirshfeld_moment_muB": 0.0}, "PBEsol": {"guest_Hirshfeld_moment_muB": 0.0}, "RPBE": {"guest_Hirshfeld_moment_muB": 0.0}}, {"form": "in place of Ru, 3.2 Å from the plane", "such_places_per_nm2": 2.96, "r²SCAN": {"site_without_the_guest": {"neighbours": "12 Ru at a mean 2.67 Å", "Voronoi_volume_A3": 13.5}, "guest_to_neighbours_A": {"Ru": [2.59, 2.65, 2.67, 2.68, 2.68, 2.71, 2.72, 2.72, 2.73, 2.73, 2.74, 2.75]}, "guest_Voronoi_volume_A3": 13.9, "largest_move_of_the_host_A": 0.1, "guest_Bader_charge_e": 2.04, "guest_Hirshfeld_moment_muB": 0.0}}, {"form": "in place of Ru, 1.1 Å from the plane (the roomiest site)", "such_places_per_nm2": 2.96, "r²SCAN": {"site_without_the_guest": {"neighbours": "2 Ti at a mean 2.71 Å, 9 Ru at a mean 2.69 Å and 3 N at a mean 3.95 Å", "Voronoi_volume_A3": 14.3}, "guest_to_neighbours_A": {"Ru": [2.57, 2.62, 2.63, 2.64, 2.69, 2.73, 2.73, 2.79, 2.82], "Ti": [2.71, 2.92, 3.3]}, "guest_Voronoi_volume_A3": 14.6, "largest_move_of_the_host_A": 0.06, "guest_Bader_charge_e": 1.5, "guest_Hirshfeld_moment_muB": 0.0}}, {"form": "in place of Ru, 3.3 Å from the plane (the tightest site)", "such_places_per_nm2": 2.96, "r²SCAN": {"site_without_the_guest": {"neighbours": "12 Ru at a mean 2.66 Å", "Voronoi_volume_A3": 13.3}, "guest_to_neighbours_A": {"Ru": [2.55, 2.61, 2.61, 2.66, 2.67, 2.7, 2.7, 2.71, 2.72, 2.73, 2.75, 2.75]}, "guest_Voronoi_volume_A3": 13.6, "largest_move_of_the_host_A": 0.14, "guest_Bader_charge_e": 2.08, "guest_Hirshfeld_moment_muB": 0.0}}, {"form": "in place of Ru, 1.1 Å from the plane", "such_places_per_nm2": 2.96, "r²SCAN": {"site_without_the_guest": {"neighbours": "2 Ti at a mean 2.71 Å, 9 Ru at a mean 2.69 Å and 3 N at a mean 3.97 Å", "Voronoi_volume_A3": 14.2}, "guest_to_neighbours_A": {"Ru": [2.58, 2.6, 2.66, 2.66, 2.67, 2.68, 2.77, 2.8, 2.83], "Ti": [2.7, 2.95, 3.33], "N": [3.55, 4.17, 4.4]}, "guest_Voronoi_volume_A3": 14.7, "largest_move_of_the_host_A": 0.07, "guest_Bader_charge_e": 1.52, "guest_Hirshfeld_moment_muB": 0.0}}, {"form": "in place of Ru, 1.1 Å from the plane", "such_places_per_nm2": 0.99, "r²SCAN": {"site_without_the_guest": {"neighbours": "9 Ru at a mean 2.67 Å, 3 Ti at a mean 2.83 Å and 1 N at a mean 3.45 Å", "Voronoi_volume_A3": 14.0}, "guest_to_neighbours_A": {"Ru": [2.62, 2.62, 2.63, 2.65, 2.65, 2.66, 2.79, 2.79, 2.8], "Ti": [2.88, 2.88, 2.88], "N": [3.49]}, "guest_Voronoi_volume_A3": 14.4, "largest_move_of_the_host_A": 0.07, "guest_Bader_charge_e": 1.51, "guest_Hirshfeld_moment_muB": 0.0}}], "cohesion": {"method": "The cell is parted between its two materials by 13 Å of vacuum, with a dipole correction, and relaxed. The change in the work of separation is the guest's energy on the faces less that in its lowest form at the interface (Rice and Wang's measure), so a positive one strengthens it and a negative one embrittles it. This is ideal brittle parting, with no plasticity, and it matters only as far as the guest gathers there. r²SCAN relaxed 5 of the potential's forms on the faces. The two materials stay joined at the cell's second interface.", "lab_check": "This sort missed its lab check, of the sign of a guest's effect on adhesion. With the guest in the lowest form that counted on either face, r²SCAN (in some cases r²SCAN+rVV10) had the right sign in 12 of 13 cases where it lowers a measured adhesion, and in 6 of 11 where it raises one (3 of 11 before we found values on oxides' faces unsound, and stopped counting them). With the guest kept on the wire's face those were 9 of 13 and 9 of 11. Most of the measurements are loose, and a bare face can be far more reactive than a real one.", "doubts": ["Some of these results are doubtful; see the notes after them."], "with_the_guest_on_the_face_of_the_wire": {"form": "in place of Ru, 0.1 Å beyond the outermost plane of the face of Ru", "r²SCAN": {"site_without_the_guest": {"neighbours": "9 Ru at a mean 2.66 Å"}, "guest_to_neighbours_A": {"Ru": [2.72, 2.72, 2.72, 2.75, 2.75, 2.75, 2.75, 2.75, 2.75]}, "largest_move_of_the_host_A": 0.04, "guest_Bader_charge_e": 1.49, "guest_Hirshfeld_moment_muB": 0.0, "change_in_work_function_eV": -0.04, "segregation_energy_eV": -1.03}, "PBEsol": {"guest_Hirshfeld_moment_muB": 0.0}, "RPBE": {"guest_Hirshfeld_moment_muB": 0.0}, "change_in_work_of_separation_eV_per_guest": {"r²SCAN": -0.75, "PBEsol": -0.78, "RPBE": -0.65}, "at_this_coverage": {"r²SCAN": {"J_m2": -0.12, "percent_of_the_clean_work": -2.3}}, "agreement": "The methods agree on the sign. In r²SCAN, PBEsol and RPBE it lowers the work of separation of the interface. They span 0.13 eV, or 17% of the largest."}, "with_the_guest_on_the_face_of_the_other_material": {"form": "added, 2.0 Å beyond the outermost plane of the face of TiN", "r²SCAN": {"guest_to_neighbours_A": {"Ti": [2.69, 2.69, 2.69], "N": [3.63, 3.63, 3.63]}, "largest_move_of_the_host_A": 0.03, "guest_Bader_charge_e": -0.62, "guest_Hirshfeld_moment_muB": 0.16, "change_in_work_function_eV": -0.11, "segregation_energy_eV": 0.72}, "PBEsol": {"guest_Hirshfeld_moment_muB": 0.05}, "RPBE": {"guest_Hirshfeld_moment_muB": 0.09}, "change_in_work_of_separation_eV_per_guest": {"r²SCAN": 1.0, "PBEsol": 0.89, "RPBE": 0.91}, "at_this_coverage": {"r²SCAN": {"J_m2": 0.16, "percent_of_the_clean_work": 3.0}}, "agreement": "The methods agree on the sign. In r²SCAN, PBEsol and RPBE it raises the work of this parting, which isn't the easiest. They span 0.11 eV, or 11% of the largest."}, "notes_on_the_results": {"doubts": ["In r²SCAN, PBEsol and RPBE, on the faces, the cell without the guest is magnetic, and the guest can change its moments.", "The clean Ru parts more easily within itself, so this isn't where the joint would break, and its own atoms may also gain by staying on the other face."]}}, "structure": {"about": "The lowest form at the interface, relaxed in r²SCAN, in Å, from the guest outwards. The interface is normal to z.", "cell": [[10.817, 0.0, 0.0], [-5.409, 9.368, 0.0], [5.409, -3.123, 22.366]], "atoms": "Al 0.00 0.00 0.00; Ru 1.30 -0.75 -2.14; Ru -0.08 1.58 -2.11; Ru 1.30 -2.33 0.07; Ru -1.42 -0.79 -2.13; Ru 1.27 2.40 0.08; Ru -1.46 2.34 0.08; Ru -2.75 -0.09 0.05; Ru 2.77 0.09 0.06; Ti -0.92 -1.30 2.29; Ti -0.10 1.61 2.28; Ru -1.46 -2.43 0.07; Ti 1.95 -0.61 2.25; Ru 2.61 1.59 -2.08; N -1.35 0.40 3.44; Ru -0.08 -3.09 -2.07; Ru -2.77 1.54 -2.08; Ti -3.00 0.90 2.27; N 1.56 1.08 3.44; N 0.72 -1.81 3.47; Ru -0.08 0.02 -4.20; Ti 2.78 2.30 2.26; Ti 1.15 -3.50 2.30; Ru 3.95 -2.27 -0.07; Ru 2.61 -3.10 -2.12; Ru 3.98 -0.74 -2.15; Ru 1.24 3.91 -2.10; Ti 0.31 -0.11 4.65; Ru -1.45 3.90 -2.10; Ru -0.07 -4.66 0.03; Ru -2.79 -3.12 -2.12; Ru -4.11 -0.79 -2.15; Ru -4.12 2.31 0.05; N -0.48 3.26 3.44; N -2.15 -2.50 3.46; Ti -3.76 -1.96 2.28; Ti -2.15 3.71 2.26; Ru 2.62 0.04 -4.23; Ru 1.26 -2.33 -4.22; Ru 1.27 2.36 -4.22; Ru -1.43 -2.34 -4.22; Ru -1.44 2.35 -4.22; Ru -2.77 0.01 -4.23; Ti -1.72 -4.19 2.31; N 3.63 -1.10 3.41; Ru 2.56 -4.63 0.05; Ti 4.81 0.17 2.29; Ti -2.59 -0.81 4.64; Ti -1.75 2.07 4.65; Ru 5.40 -0.01 -0.06; Ti 4.09 -2.85 2.27; N -4.28 -0.31 3.41; N -3.43 2.57 3.46; Ti 1.18 2.77 4.65; Ti -0.51 -2.99 4.66; Ti 3.23 0.61 4.64; Ti 2.41 -2.27 4.64; N 2.44 3.97 3.46; N -0.09 -4.67 3.49; N 4.47 1.83 3.45; N 2.82 -3.97 3.45; Ru -4.14 3.90 -2.08; Ru -5.48 1.57 -2.11; N -0.09 1.58 5.89; N -0.93 -1.30 5.90; N 1.98 -0.59 5.88; Ru 3.96 -2.32 -4.24; Ru -0.10 4.68 -4.22; Ru -4.12 2.35 -4.20; Ti -5.10 3.04 2.31; Ru -4.14 -2.34 -4.24; Ru 5.30 -3.12 -2.15; Ru 1.26 -0.76 -6.39; Ru -0.08 1.58 -6.39; Ru -1.43 -0.78 -6.39; N -3.00 0.87 5.89; Ti -4.67 1.34 4.64; Ru -2.79 4.69 -4.21; Ru -5.48 0.02 -4.23; N 2.83 2.28 5.90; N 1.16 -3.47 5.91; Ru 5.23 -4.65 0.04; Ru 6.64 -2.38 -0.06; Ru 2.63 1.59 -6.38; Ru -0.09 -3.12 -6.38; Ti 4.08 3.49 4.66; Ti 1.58 -5.14 4.66; Ru -2.78 1.58 -6.38; Ru -6.78 2.39 0.04; Ti 5.32 -1.55 4.61; Ti -1.35 0.38 7.13; N -2.16 3.75 5.90; Ti 1.58 1.08 7.13; Ti 0.74 -1.78 7.14; N 5.78 -3.22 3.41; N -1.75 -4.19 5.91; Ru 3.97 -0.75 -6.36; Ru 2.60 -3.11 -6.38; Ru 1.27 3.91 -6.39; Ru -4.13 -0.77 -6.36; Ru -2.78 -3.13 -6.38; Ru -1.45 3.92 -6.38; N 4.90 0.13 5.87; N 4.08 -2.75 5.87; Ti 4.50 -4.43 4.64; Ti -0.49 3.27 7.13; Ti -2.17 -2.51 7.14; Ti 3.66 -1.08 7.12; Ru -6.85 3.92 -2.09; Ti 6.20 -4.91 2.27; Ti -3.41 2.55 7.14; N 0.30 -0.11 8.34; N -5.08 3.02 5.91; Ru -5.49 4.70 -4.20; Ru -6.85 2.36 -4.20; Ru -0.09 0.01 -8.50; Ru -5.48 1.59 -6.37; Ru -4.14 3.92 -6.38; Ti -0.09 -4.67 7.17; Ti 4.49 1.81 7.14; Ti 2.83 -3.94 7.14; N -2.61 -0.82 8.32; N -1.74 2.08 8.34; Ru 5.32 -3.12 -6.36; N 1.18 2.75 8.34; Ru 2.63 0.03 -8.48; Ru 1.24 -2.32 -8.50; N -0.55 -2.99 8.37; Ru 1.28 2.35 -8.51; Ru -2.78 0.01 -8.48; Ru -1.46 -2.35 -8.50; Ru -1.44 2.37 -8.51; N 3.25 0.59 8.32; N 2.41 -2.25 8.33; Ru 8.00 -4.67 0.05; N 6.99 -2.02 5.87; Ti 7.41 -3.71 4.64; Ru 3.95 -2.31 -8.44; N -4.64 1.33 8.33; Ti -0.09 1.58 9.51; Ti -0.96 -1.29 9.51; Ru -0.10 4.70 -8.48; Ti 6.56 -0.34 7.13; Ru -4.14 -2.36 -8.45; Ti 5.75 -3.23 7.12; Ru -4.12 2.37 -8.50; Ti 1.97 -0.55 9.52; N 6.17 -4.91 5.89; N 1.60 -5.11 8.37; N 4.10 3.46 8.37; N 5.32 -1.55 8.30; Ti -2.95 0.86 9.52; Ru -5.47 0.03 -8.44; Ru -2.80 4.73 -8.49; Ru -6.84 3.92 -6.38; Ti 1.14 -3.36 9.50; Ti 2.83 2.25 9.51; Ru -8.20 4.69 -4.21; N 4.51 -4.41 8.32; Ti 4.09 -2.72 9.48; Ti 4.93 0.11 9.48; Ru 1.27 -0.69 -10.63; Ru -0.08 1.58 -10.62; Ru -1.46 -0.78 -10.64; Ru 2.65 1.57 -10.64; Ru -2.73 1.53 -10.63; Ru -0.13 -3.11 -10.66; Ti -4.98 2.98 9.50; Ru -6.82 2.35 -8.49; Ru -5.49 4.70 -8.52; Ru 4.02 -0.72 -10.53; Ru -4.12 -0.83 -10.53; Ru 2.59 -3.00 -10.63; Ru 1.20 3.89 -10.63; Ru -1.44 3.95 -10.64; Ru -2.87 -3.19 -10.63; Ti 3.28 -5.60 9.51; N 7.39 -3.72 8.33; Ti 7.83 -5.40 7.14; Ti 6.96 -2.03 9.48; Ru -5.38 1.55 -10.63; Ru -4.12 3.96 -10.66; Ru 5.26 -3.09 -10.53; Ti 6.13 -4.95 9.52; Ru -8.19 4.67 -8.50; Ru -6.82 3.88 -10.66; Ti 8.99 -4.26 9.50"}, "run_times": ["relaxations with the learned potential PET-MAD, which propose the guest's sites, 3 runs (96 to 187 atoms): 134 to 323 s each on 16 vCPUs (AMD EPYC).", "r²SCAN relaxation, 4 runs (96 to 187 atoms): 80 to 416 s each on 8 vCPUs (AMD EPYC).", "r²SCAN single point, with a search for lower electronic states, in the DFT code, 2 runs (96 atoms): 644 to 664 s each on 8 vCPUs (AMD EPYC).", "PBEsol stresses of the perfect crystal, for its lattice, in the DFT code (2 atoms): 13 s on 16 vCPUs (AMD EPYC).", "PBEsol single point, with a search for lower electronic states, in the DFT code, 2 runs (96 atoms): 454 to 578 s each on 8 vCPUs (AMD EPYC, Intel Xeon).", "RPBE stresses of the perfect crystal, for its lattice, in the DFT code (2 atoms): 13 s on 16 vCPUs (AMD EPYC).", "RPBE single point, with a search for lower electronic states, in the DFT code, 2 runs (96 atoms): 588 to 755 s each on 8 vCPUs (AMD EPYC, Intel Xeon).", "r²SCAN relaxation, 8 runs (187 atoms): 263 to 616 s each on 16 vCPUs (AMD EPYC, Intel Xeon).", "r²SCAN single point, with a search for lower electronic states, in the DFT code, 4 runs (187 atoms): 74 to 123 s each on one H200.", "r²SCAN single point, with a search for lower electronic states, in the DFT code, 5 runs (187 atoms): 1,624 to 3,192 s each on 16 vCPUs (AMD EPYC, Intel Xeon).", "r²SCAN single point, with a search for lower electronic states, in the DFT code, in which at least one calculation stopped for want of memory (187 atoms): 1,374 s on 16 vCPUs (AMD EPYC).", "PBEsol single point, with a search for lower electronic states, in the DFT code, 3 runs (187 atoms): 43 to 73 s each on one H200.", "RPBE single point, with a search for lower electronic states, in the DFT code, 2 runs (187 atoms): 37 to 47 s each on one H200.", "RPBE single point, with a search for lower electronic states, in the DFT code, 2 runs (187 atoms): 42 to 76 s each on one H100.", "r²SCAN relaxation, 4 runs (187 atoms): 43 to 52 s each on one H200.", "r²SCAN relaxation, in which at least one calculation stopped for want of memory, 3 runs: 873 to 1,332 s each on 16 vCPUs (AMD EPYC, AMD EPYC 9755, Intel Xeon).", "r²SCAN relaxation, 3 runs (188 atoms): 908 to 2,900 s each on 32 vCPUs (AMD EPYC, Intel Xeon).", "r²SCAN single point, with a search for lower electronic states, in the DFT code (188 atoms): 8,284 s on 32 vCPUs (AMD EPYC 9755).", "PBEsol single point, with a search for lower electronic states, in the DFT code (187 atoms): 51 s on one H100.", "PBEsol single point, with a search for lower electronic states, in the DFT code (188 atoms): 3,558 s on 32 vCPUs (Intel Xeon).", "RPBE single point, with a search for lower electronic states, in the DFT code (188 atoms): 2,818 s on 32 vCPUs (AMD EPYC)."]}